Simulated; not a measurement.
{"formula": "V2MnRh3", "space_group": "Cmmm", "property": "plasma frequency and Fermi velocity", "method": {"name": "r²SCAN", "program": "The DFT code and BoltzTraP2 26.3.1", "known_error": "In our tests on 28 metals, its plasma frequencies missed the measured ones by 13% in the median and were mostly too high, most of all in the magnets Fe and FeSn, at 1.7 and 2.6 times the measured."}, "notes": ["BoltzTraP2 interpolated the bands from 399 irreducible k-points. The sums over the Fermi surface are at 300 K, without spin–orbit coupling. The plasma frequency is Drude's, unscreened. All electrons are taken to have one mean free path λ, which isn't calculated. Correlations that make electrons heavier are left out.", "These are the figures of the magnetic order that is given, and can change much with that order.", "The remaining notes are on the crystal's structure and ground state.", "r²SCAN can give a metal moments that are too large, or that the real one lacks, and can choose the wrong order."], "values": {"plasma_frequency_eV": 4.54, "rms_fermi_velocity_1e5_m_per_s": 4.12, "resistivity_times_mean_free_path_1e-16_ohm_m2": 10.7, "lowest_plasma_frequency_eV": 3.56, "highest_plasma_frequency_eV": 5.14, "resistivity_times_mean_free_path_along_best_axis_1e-16_ohm_m2": 8.6, "resistivity_times_mean_free_path_along_worst_axis_1e-16_ohm_m2": 16.5, "spin_polarisation_of_current_percent": -13}, "structure": {"cell": {"a": 3.91, "b": 11.738, "c": 3.561}, "sites": [["V", "4i", 0, 0.3326, 0], ["Mn", "2a", 0, 0, 0], ["Rh", "2c", 0.5, 0, 0.5], ["Rh", "4j", 0, 0.1683, 0.5]], "relaxed_in": "r²SCAN", "starting_structure": "a calculated one from the Alexandria database"}, "ground_state": {"method": "r²SCAN", "program": "dft", "energy_above_hull_meV_per_atom": 13, "magnetic_order": "ferrimagnetic"}, "notes_on_the_results": {"notes": ["The plasma frequency is 5.14 eV along a, 4.78 along c and 3.56 along b, with a root mean square of 4.54.", "The resistivity times λ is 8.60 × 10⁻¹⁶ Ω m² along a, 9.56 along c and 16.5 along b, with a harmonic mean of 10.7.", "The mean plasma frequency is 3.00 eV for the majority spin and 3.42 eV for the minority spin, which add in squares. In these sums the two spins have 0.21 and 0.42 states per eV and atom, with root-mean-square velocities of 4.70 and 3.79 × 10⁵ m/s. With one relaxation time, the current's spin polarisation is 13%, in favour of the minority spin."]}, "run_times": {"this_property": ["r²SCAN single point with band energies, 3 runs (6 atoms, 1,080 k-points, spin-polarised): from 13 s (bands at 156 k-points) to 17 s (bands at 320 k-points) on 16 vCPUs (AMD EPYC), summing to 45 s.", "BoltzTraP2, band interpolation and Boltzmann transport, 2 runs (6 atoms, 13 bands): 19 s (156 irreducible k-points) and 21 s (399 irreducible k-points) on 4 vCPUs (AMD EPYC).", "Together these used 15 vCPU-minutes."]}}